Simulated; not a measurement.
{"formula": "K2AgSb3O9", "space_group": "Pn-3", "property": "point defect", "of": {"defect": "K vacancy"}, "method": {"name": "r²SCAN supercell at one k-point, searched from several starting structures in PBEsol, corrected for its size, and set against HSE06's band edges", "program": "VASP 6.6.1, with our DFT code for the band edges and the permittivity, and pydefect 0.10.1 for the correction", "known_error": "This sort of defect wasn't checked systematically, but donors' levels deeper than 0.1 eV were 0.4 eV from measured ones on average, and anion vacancies' 0.6 eV, and localised holes were up to 0.8 eV too deep; formation energies were 0.5 eV off for Schottky and Frenkel pairs, nearly all in halides, and a like calculation of neutral oxygen vacancies was 0.8 eV off."}, "notes": ["Charges from +1 to −1 were calculated, in a supercell of 60 atoms whose images lie 9.5 Å apart. There, at one mean-value k-point, away from Γ, VASP relaxed nine defect structures with PBEsol, and then, with r²SCAN, the best at each charge that the defect held. A relaxation stops, often at its first step in the second functional, once it is predicted to gain under 4 meV more in the first or 8 meV in the second, and that gain is counted. One that runs out of steps may have up to 50 meV left. The size correction (after Kumagai and Oba) uses a static permittivity of 9.4.", "The remaining notes are on the crystal's structure and ground state.", "r²SCAN puts Cu's and Ag's filled d levels too high, so such a compound's gap is typically 0.8 to 1.5 eV too narrow, and can close.", "With spin–orbit coupling a gap in r²SCAN is usually too narrow, so it needn't be nearer the real one than the gap without."], "caution": "Some of these results are doubtful; see the notes after them.", "values": {"host_band_gap_eV": 2.92, "stable_charges": [0, -1], "further_charges_may_be_stable": true, "transition_levels": [{"charges": "0/-1", "above_valence_band_eV": 1.26, "below_conduction_band_eV": 1.66, "kind": "hole localised at the defect"}], "formation_energy_with_fermi_level_at_valence_band_top_eV": {"0": 0.75, "-1": 2.01}, "formation_energy_with_fermi_level_in_mid_gap_eV": 0.55, "growth_for_these_energies": {"favours_the_defect": "most", "chemical_potentials_from_elements_at_0_K_eV": {"K": -3.16}, "in_equilibrium_with": ["elemental Ag", "O₂ gas at 1000 K and 1 bar", "solid KSb₅O₁₃ from the Materials Project"]}, "opposite_growth": {"chemical_potentials_from_elements_at_0_K_eV": {"K": -3.12}, "in_equilibrium_with": ["elemental Ag", "solid KSbO₃ from the Materials Project"], "adds_to_formation_energy_eV": 0.04}, "unpaired_electrons": {"0": 1, "-1": 0}, "capture_of_a_carrier": {"charge_before": 0, "captures": "electron", "zero_phonon_line_eV": 1.66, "relaxation_energy_eV": 0.95, "mean_phonon_energy_meV": 53, "huang_rhys_factor": 17.9, "classical_barrier_to_nonradiative_capture_eV": 0.13, "emission_peak_if_radiative_eV": 0.71, "emission_width_at_300_K_eV": 0.6}}, "structure": {"origin_choice": 2, "cell": {"a": 9.528}, "sites": [["K", "8e", 0.3976, 0.3976, 0.3976], ["Ag", "4b", 0, 0, 0], ["Sb", "12g", 0.0912, 0.75, 0.25], ["O", "12f", 0.612, 0.25, 0.25], ["O", "24h", 0.0393, 0.0897, 0.7506]], "relaxed_in": "r²SCAN", "starting_structure": "a guess, made by putting other elements into another crystal's structure, and relaxing or resizing it with learned potentials"}, "ground_state": {"method": "r²SCAN", "program": "our DFT code", "energy_above_hull_meV_per_atom": 0, "magnetic_order": "none"}, "notes_on_the_results": {"notes": ["Aligned by the mean electrostatic potential, HSE06's valence-band top lies 0.93 eV below r²SCAN's, and its conduction-band bottom 0.31 eV above r²SCAN's, whose gap is 1.67 eV with the supercell's settings. These values leave out spin–orbit coupling, which narrows the ground state's gap by 0.10 eV. Unless it is said below, a deep level stays put while those edges move, so its depth changes by that edge's shift.", "At the level (0/−1) the hole is localised on a single Ag (one with 6 O neighbours). Its energy is taken from the orbital that it empties, in the distorted cell with that orbital filled, since r²SCAN would spread it out, and moves with the valence-band top from r²SCAN to HSE06. It isn't known whether the defect can turn positive, since no starting structure put a second hole into the first one's distortion.", "At a charge of −1, its 6 nearest O (at first 2.68 to 2.85 Å away) move by under 0.05 Å on average. At a charge of 0 the defect has the localised hole. 67% of its orbital is on one Ag, with 27% in all on four O nearby. The Ag's 6 bonds to O, of 2.50 to 2.60 Å, change by between −0.25 and +0.16 Å.", "At a charge of 0 the defect can capture an electron from the conduction-band bottom, which frees 1.66 eV. The atoms then move, by 4.1 amu^½ Å in mass-weighted distance, and give 0.95 eV to phonons, so the emission peaks at 0.71 eV. Of that relaxation, 0.29 eV is the correction for the cell's size, mostly for the ions' polarisation beyond it. The motion and its forces are only those within the cell. By the forces that set off that motion, the phonons' mean energy is 53 meV, and so the Huang–Rhys factor is 18. That makes the band 0.53 eV wide at half its height in the cold, and 0.60 eV at 300 K. The two states' parabolas cross 0.13 eV up, which is the classical barrier to capture without light. Any error in HSE06's gap passes into these energies. Stiff modes rule the phonons' mean energy, so the Huang–Rhys factor is a lower bound. In our tests in GaN, this method's emission peaks were 0.15 to 0.9 eV too low.", "By this method a hole also traps itself in the perfect crystal, by 0.88 eV, so no more than the rest of its depth binds it to the defect.", "O₂ is taken as no richer than at 1000 K and 1 bar, and all else is at 0 K. With the Fermi level less than 0.91 eV below the conduction-band bottom its energy is below zero, so it would form until it had pushed the Fermi level back.", "HSE06 often makes so wide a gap too narrow, by a few tenths of an eV or, in the widest, by over 2 eV, so levels may lie further from one edge or both than is given, and one just inside the true gap may be missed. The edges' error also passes into the formation energies of charged states, and of those with a shallow or localised carrier.", "The remaining notes are on the crystal's structure and ground state.", "The ground state's band edges weren't searched for again with spin–orbit coupling, so its gap with that may be too wide."]}, "run_times": {"this_property": ["Our DFT code, r²SCAN single point (60 atoms, 3×3×3 k-mesh): 11 s on 16 vCPUs (Intel Xeon).", "Our DFT code, HSE06 single point (60 atoms, 2×2×2 k-mesh): 3.0 min on 32 vCPUs (Intel Xeon).", "Our DFT code, r²SCAN single point with band energies (60 atoms, 3×3×3 k-mesh, bands at 4 k-points): 13 s on 16 vCPUs (Intel Xeon).", "Our DFT code, r²SCAN DFPT Γ-point phonons, permittivity and Born charges with their ground state (60 atoms, 3×3×3 k-mesh, further k-points of its own for the field's response): 6.6 min on 16 vCPUs (Intel Xeon).", "pydefect, finite-size charge corrections, 14 runs: 2 to 4 s each on 4 vCPUs, summing to 47 s.", "Its runs, timed or not, include those on the perfect crystal, and any on an element, but not those behind its hull of competing phases."]}}